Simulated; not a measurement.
{"formula": "YP5O14", "space_group": "C2/c", "property": "point defect", "of": {"defect": "F on O's site", "site": ["O", "8f", 0.0769, 0.0655, 0.087]}, "method": {"name": "DD-RSH-CAM supercell at one k-point, with the atoms held where r²SCAN left them after a search in PBEsol, and corrected for its size", "program": "VASP 6.6.1, with our DFT code for the band gap and the permittivities, and pydefect 0.10.1 for the correction", "known_error": "Seventeen donors' levels were 0.19 eV from measured ones on average, but the six deeper than 0.1 eV were 0.4 off and the worst 1.7."}, "notes": ["Charges from +1 to −1 were calculated, in a supercell of 80 atoms whose images lie 9.1 Å apart. There, at one mean-value k-point, away from Γ, VASP relaxed 13 defect structures with PBEsol, and then, with r²SCAN, the best at each charge that the defect held. A relaxation stops, often at its first step in the second functional, once it is predicted to gain under 4 meV more in the first or 8 meV in the second, and that gain is counted. One that runs out of steps may have up to 50 meV left. The size correction (after Kumagai and Oba) uses a static permittivity of 5.6 to 6.1 by axis. Of three sites it is on the one that is lowest at a charge of +1, by 0.15 and 1.67 eV in PBEsol. Its other charges were started only there, and on another site its levels may differ. Of the 14 sites that O has, only three were calculated.", "Only the nearest neighbours are listed, so longer bonds may be left out.", "In our tests on nine oxides of Zn, Cd or main-group metals, DD-RSH-CAM's gap was always wider than the measured one, by 0.7 eV on average. So this gap may be too wide, and levels may lie nearer one edge or both than is given.", "The remaining notes are on the crystal's structure and ground state.", "The gap in r²SCAN is typically 20 to 30% too narrow, by our tests."], "caution": "Some of these results are doubtful; see the notes after them.", "structure": {"cell": {"a": 12.919, "b": 12.791, "c": 12.467, "beta": 91.43}, "sites": [["Y", "4e", 0, 0.0201, 0.25], ["Y", "4e", 0, 0.4684, 0.25], ["P", "8f", 0.0239, 0.3486, 0.5336], ["P", "8f", 0.146, 0.034, 0.9996], ["P", "8f", 0.1488, 0.1683, 0.6029], ["P", "8f", 0.1779, 0.2483, 0.2605], ["P", "8f", 0.1823, 0.3632, 0.8906], ["O", "8f", 0.0239, 0.3983, 0.4273], ["O", "8f", 0.0602, 0.4028, 0.6327], ["O", "8f", 0.0769, 0.0655, 0.087], ["O", "8f", 0.0855, 0.2393, 0.5223], ["O", "8f", 0.0899, 0.1287, 0.693], ["O", "8f", 0.0918, 0.3019, 0.9437], ["O", "8f", 0.113, 0.038, 0.8863], ["O", "8f", 0.1161, 0.1549, 0.2844], ["O", "8f", 0.1291, 0.3491, 0.2322], ["O", "8f", 0.1527, 0.4516, 0.8219], ["O", "8f", 0.1935, 0.0822, 0.5273], ["O", "8f", 0.2419, 0.2731, 0.8348], ["O", "8f", 0.2441, 0.2375, 0.636], ["O", "8f", 0.2496, 0.3966, 0.9916]], "relaxed_in": "r²SCAN", "starting_structure": "a calculated one from the Materials Project"}, "values": {"host_band_gap_eV": 10.35, "stable_charges": [1, -1], "transition_levels": [{"charges": "+1/-1", "above_valence_band_eV": 6.56, "below_conduction_band_eV": 3.79}]}, "ground_state": {"method": "r²SCAN", "program": "our DFT code", "energy_above_hull_meV_per_atom": 0, "magnetic_order": "none"}, "notes_on_the_results": {"notes": ["VASP then ran DD-RSH-CAM on three of the defect's structures and on the perfect cell, with the atoms held. Those are the states that were stable in r²SCAN or might become so, and the hybrid hasn't tested any other charge. The valence-band top is the perfect cell's highest level, moved by r²SCAN's step from its k-point to the true top, and the gap of 10.4 eV is DD-RSH-CAM's by our DFT code. DD-RSH-CAM's share of exact exchange falls from 100% at short range to 39% at long range, which is the inverse of the crystal's electronic permittivity, and is half way between at 0.3 Å.", "As the Fermi level rises through the gap, the defect's charge goes from +1 to −1. (+1/−1) lies 6.56 eV above the valence-band top and 3.79 eV below the conduction-band bottom. It takes more than one electron at once (negative U), and there the charge 0 lies 0.88 eV higher.", "Counting from the valence-band top, the study from r²SCAN's energies, in HSE06's gap of 7.5 eV, has (+1/−1) at 4.34 eV. That puts (+1/−1) 3.15 eV below HSE06's conduction-band bottom.", "At a charge of +1, it has 1 P at 1.55 Å, where O had 1 P at 1.48 Å, and lies 0.3 Å off the site. At a charge of −1, it has 1 Y at 2.06 Å, where O had 1 P at 1.48 Å (of which 1 P is now 3.26 Å away), and lies 0.4 Å off the site, and one P atom has moved 1.4 Å away from the defect's site.", "At a charge of +1, DD-RSH-CAM leaves a force of 1.8 eV/Å, net of any in the perfect cell, on an atom, so that state might gain up to some tenths of an eV by relaxing."]}, "run_times": {"this_property": ["Our DFT code, r²SCAN DFPT permittivity and Born charges with their ground state (80 atoms, 12 k-points, further k-points of its own for the field's response): 48 s on 16 vCPUs (AMD EPYC).", "Our DFT code, RPA@r²SCAN dielectric matrix at one q-point with its ground state (80 atoms, 1 k-point, 4,296 empty bands, 100 eV screening cutoff): 6.8 min on 16 vCPUs (AMD EPYC).", "Our DFT code, DD-RSH-CAM single point (80 atoms, 9 k-points): 5.1 min on 32 vCPUs (Intel Xeon).", "Our DFT code, DD-RSH-CAM's screened stand-in single point with band energies (80 atoms, 9 k-points, bands at 1 k-point): 8.0 min on 32 vCPUs (Intel Xeon).", "Our DFT code, r²SCAN single point (80 atoms, 12 k-points): 15 s on 16 vCPUs (AMD EPYC).", "Our DFT code, HSE06 single point with band energies (80 atoms, 9 k-points, bands at 1 k-point): 5.8 min on 32 vCPUs (AMD EPYC).", "Our DFT code, r²SCAN single point with band energies (80 atoms, 30 k-points, bands at 4 k-points): 22 s on 16 vCPUs (AMD EPYC).", "Our DFT code, r²SCAN DFPT Γ-point phonons, permittivity and Born charges with their ground state (80 atoms, 12 k-points, further k-points of its own for the field's response): 7.9 min on 16 vCPUs (AMD EPYC).", "pydefect, finite-size charge corrections, 14 runs: 2 to 3 s each on 4 vCPUs, summing to 30 s.", "Its runs, timed or not, include those on the perfect crystal, and the semilocal search for the defect's structures."]}}